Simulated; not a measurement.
{"material": "amorphous SiO₂/largely crystalline HfO₂ with an oxide layer of 75% Ti and 25% W", "family": "dipole layers between amorphous silica and largely crystalline hafnia", "design": {"dopant": "W", "codopant": "Ti", "share": 75}, "added_cations_1e14_per_cm2": {"Ti": 5.44, "W": 1.81}, "method": "Learned potentials made this structure. NEP89 quenched the two films, and PET-MAD relaxed them, and then, with every mass set to 25 u, melted the middle of the stack at 5000 K, held it at 3200 K for 4.5 ps, cooled it to 1400 K in 9 ps and then to 100 K, and relaxed it. r²SCAN at 500 eV (PAW, Γ point, dipole correction) then relaxed it for up to 12 steps, towards 0.12 eV/Å. Atoms tagged 0 stayed where the potentials put them, and those tagged 2 moved as one body. The undoped stacks' and crystalline oxides' values were calculated beforehand in the DFT code, with the same PAW files. A threshold shift is the vacuum step of a blank, which is the same stack with a layer of HfO₂, less this stack's.", "check_against_measurements": "This method missed its check: for six elements, differences between mean shifts were 0.32 V off, where 0.25 was allowed and predicting no change gives 0.44. That supports a large change's direction, and not its size. The other quantities are unchecked. Measured with Ti alone, in other stacks: about +0.25 V for 1 nm of its oxide (Maeng et al., Applied Physics Letters 96, 082905, 2010). No measured shift was compared for W.", "limits": "There is no silicon channel, gate metal or fixed charge, and the layer was put at the interface by hand. The potentials have no explicit long-range electrostatics. PET-MAD's energies favour large dipoles more than r²SCAN's do, so it probably exaggerates differences between layers. The slab's free faces can set its gap. The melt's height is fixed by an assumed volume for each oxide, which the added thickness mostly repeats.", "note": "This is one small glass. Its step scatters from glass to glass by 0.6 to 1.2 V, depending on the layer, so only the mean of many is a prediction. A state's shares are as the DFT code divides it among the atoms, and another division would give other shares.", "zero_of_the_shifts": "The blank only adds HfO₂ to HfO₂, which should shift nothing, yet its vacuum step lies 0.26 ± 0.05 V from that of the stack with no layer, for an unknown cause. So the zero of these shifts is unsure by about that much, and those from the blank were mostly more negative than the measured ones. This layer's mean shift is negative from the blank and positive from the stack with no layer, so the calculation doesn't show which way it moves a threshold.", "threshold_shift_of_all_cells_V": {"mean": -0.244, "standard_error": 0.078, "cells": 125, "mean_from_the_stack_with_no_layer": 0.011}, "r2SCAN": {"vacuum_step_hafnia_less_silica_eV": -1.032, "slab_gap_eV": 2.894, "highest_filled_state_shares": {"Si": 0.0, "O": 0.96, "Hf": 0.04, "Ti": 0.0, "W": 0.0}, "lowest_empty_state_shares": {"Si": 0.0, "O": 0.25, "Hf": 0.07, "Ti": 0.6, "W": 0.08}, "threshold_shift_V": -0.216, "largest_force_left_eV_per_angstrom": 0.548, "dopants": {"Ti": {"effective_coordination_number": 4.35, "oxygen_bond_angstrom": 1.864, "share_of_its_oxygens_on_Si": 0.19, "share_of_its_oxygens_on_Hf": 0.57}, "W": {"effective_coordination_number": 4.35, "oxygen_bond_angstrom": 1.832, "share_of_its_oxygens_on_Si": 0.22, "share_of_its_oxygens_on_Hf": 0.44}}, "Si_O_Si_bridges": 42, "oxygens_on_one_Si": 12, "O_O_bonds": 0}, "structure_from_the_learned_potentials": {"cell_angstrom": [10.5, 10.5, 29.0], "elements": "Si O O O O O O Si O Si O O Si O Si Si O O O O O O O Si O Si Si Si O Si O O Si O Si O O O Si Si O O O O O O Si Si O O O O O O Si Si O O O O O Si Si O O O O Si O Si O Si Hf O O Hf O O Hf Hf Hf O O Hf O O Hf O O O O O O Hf Hf O O Hf O O O O O O O O Hf O O Hf O O Hf Hf O O Hf O O O O O O Hf O Hf O O O Hf O O O Hf Hf Hf Hf O O O O O Hf Hf O O Ti Ti O O W O Ti O O O O Ti Ti O O O O O O O O O Ti W", "tags": "11101010101011101001100101010110001111101001011000011100110100110100000121111222111222112121221211121112111222122122121122212111121221212121222211111111111111111111111111", "positions_angstrom": [[7.916, 3.564, 11.522], [2.963, 9.742, 11.292], [3.673, 10.124, 13.876], [4.388, 4.452, 5.986], [0.642, 5.456, 10.816], [7.135, 4.186, 5.919], [4.372, 1.405, 11.882], [8.097, 5.47, 6.295], [6.75, 2.519, 11.937], [2.338, 1.19, 5.731], [6.402, 10.421, 12.154], [5.652, 2.505, 7.364], [5.748, 7.43, 9.557], [7.019, 6.428, 9.817], [3.307, 7.664, 15.981], [0.326, 8.301, 8.356], [8.561, 9.246, 11.583], [5.387, 7.601, 7.964], [7.51, 8.94, 6.897], [0.418, 2.866, 14.228], [3.197, 4.724, 10.496], [2.685, 3.723, 7.698], [7.8, 0.941, 7.488], [1.668, 4.187, 10.658], [9.202, 10.196, 5.342], [5.921, 1.258, 11.385], [0.176, 9.542, 5.673], [0.906, 6.415, 12.137], [9.549, 5.746, 5.594], [3.295, 0.315, 12.469], [0.172, 5.301, 16.288], [5.148, 8.707, 5.702], [6.307, 1.23, 8.135], [0.181, 9.492, 7.287], [1.967, 10.156, 10.075], [7.662, 4.948, 12.275], [9.712, 8.26, 9.499], [4.424, 6.966, 10.339], [7.365, 5.085, 9.012], [5.132, 10.328, 5.958], [9.36, 2.849, 11.829], [1.743, 5.409, 5.758], [5.978, 4.854, 8.2], [0.231, 5.695, 13.442], [0.517, 6.892, 7.565], [2.613, 1.08, 9.541], [3.803, 5.943, 11.427], [0.481, 6.482, 5.991], [0.49, 7.967, 5.206], [2.345, 2.781, 5.273], [3.814, 0.568, 5.413], [6.294, 8.775, 10.26], [1.724, 8.853, 9.113], [8.334, 4.793, 14.686], [2.765, 4.144, 6.128], [6.256, 7.944, 6.633], [7.827, 3.848, 9.92], [0.258, 7.879, 11.915], [8.501, 5.274, 7.87], [6.161, 1.27, 9.746], [6.557, 0.323, 5.296], [7.849, 10.387, 6.226], [6.969, 8.961, 11.739], [0.415, 10.317, 10.756], [1.267, 0.123, 5.101], [1.248, 3.128, 9.503], [5.297, 0.058, 7.584], [2.272, 2.344, 8.444], [1.971, 1.234, 7.314], [5.749, 4.013, 6.81], [7.004, 6.656, 6.015], [9.984, 8.933, 10.968], [10.007, 2.282, 23.464], [5.79, 5.188, 17.614], [3.189, 4.122, 17.763], [9.52, 6.084, 19.999], [8.463, 5.301, 18.258], [3.609, 4.031, 23.89], [2.167, 7.53, 22.369], [4.758, 5.779, 23.457], [2.661, 5.781, 19.227], [9.907, 0.027, 19.753], [0.739, 2.678, 18.276], [10.005, 5.782, 23.472], [6.007, 5.78, 21.872], [6.049, 0.529, 23.838], [10.434, 2.016, 19.985], [4.462, 6.278, 19.707], [8.858, 7.533, 23.899], [9.0, 7.958, 17.783], [8.861, 0.538, 23.898], [1.85, 0.79, 20.079], [8.858, 4.03, 23.894], [4.756, 9.277, 23.462], [1.12, 9.254, 19.733], [0.757, 9.275, 21.887], [9.134, 3.333, 16.602], [6.273, 5.884, 19.454], [4.689, 1.985, 19.278], [0.8, 4.033, 23.837], [7.61, 7.294, 20.19], [3.748, 9.203, 16.297], [8.638, 2.134, 18.969], [3.285, 9.278, 22.075], [6.39, 8.06, 17.818], [9.962, 4.078, 19.98], [0.478, 7.384, 16.74], [8.536, 2.283, 22.075], [0.801, 0.532, 23.837], [7.422, 7.532, 22.365], [7.282, 6.783, 15.632], [3.609, 7.53, 23.889], [10.008, 9.281, 23.474], [6.526, 5.898, 13.566], [8.535, 9.284, 22.088], [3.281, 5.78, 22.073], [8.326, 9.281, 19.52], [0.764, 2.281, 21.881], [2.349, 3.975, 20.196], [7.24, 0.408, 20.309], [0.755, 5.784, 21.885], [3.288, 2.279, 22.08], [6.05, 4.036, 23.837], [6.54, 2.202, 19.668], [3.61, 0.528, 23.893], [4.168, 5.018, 16.177], [4.46, 6.808, 15.248], [6.966, 4.101, 20.221], [0.553, 5.953, 18.588], [7.423, 0.533, 22.37], [9.988, 8.021, 20.081], [8.534, 5.783, 22.084], [6.049, 7.526, 23.833], [7.329, 4.444, 16.516], [7.42, 4.033, 22.365], [2.867, 2.414, 18.788], [4.756, 2.28, 23.469], [2.773, 4.474, 14.774], [6.01, 2.286, 21.887], [5.82, 4.478, 15.111], [0.799, 7.532, 23.847], [6.01, 9.276, 21.88], [2.171, 4.029, 22.364], [2.172, 0.529, 22.366], [9.55, 0.821, 16.13], [3.301, 1.907, 14.879], [8.303, 1.503, 17.297], [2.286, 3.072, 13.855], [1.681, 3.464, 12.109], [2.141, 7.55, 20.234], [2.866, 0.223, 15.596], [9.68, 0.46, 13.329], [10.137, 4.213, 17.92], [6.764, 2.558, 17.322], [7.806, 10.28, 17.821], [2.519, 6.57, 12.228], [1.218, 10.36, 15.232], [10.084, 4.566, 14.706], [0.106, 1.763, 12.602], [6.724, 7.749, 12.776], [1.178, 8.842, 17.849], [3.037, 6.646, 17.287], [9.714, 8.306, 15.45], [1.841, 7.65, 15.319], [2.826, 1.038, 17.232], [1.902, 1.145, 12.745], [7.588, 9.638, 15.303], [4.902, 5.488, 12.508], [9.469, 10.06, 14.931], [7.626, 8.277, 16.567]]}, "structure_after_r2SCAN": {"cell_angstrom": [10.5, 10.5, 29.0], "elements": "Si O O O O O O Si O Si O O Si O Si Si O O O O O O O Si O Si Si Si O Si O O Si O Si O O O Si Si O O O O O O Si Si O O O O O O Si Si O O O O O Si Si O O O O Si O Si O Si Hf O O Hf O O Hf Hf Hf O O Hf O O Hf O O O O O O Hf Hf O O Hf O O O O O O O O Hf O O Hf O O Hf Hf O O Hf O O O O O O Hf O Hf O O O Hf O O O Hf Hf Hf Hf O O O O O Hf Hf O O Ti Ti O O W O Ti O O O O Ti Ti O O O O O O O O O Ti W", "tags": "11101010101011101001100101010110001111101001011000011100110100110100000121111222111222112121221211121112111222122122121122212111121221212121222211111111111111111111111111", "positions_angstrom": [[7.983, 3.586, 11.471], [2.939, 9.88, 11.349], [3.626, 10.644, 13.916], [4.388, 4.452, 5.986], [0.656, 5.606, 10.722], [7.135, 4.186, 5.919], [4.377, 1.595, 11.768], [8.097, 5.47, 6.295], [6.91, 2.468, 11.948], [2.338, 1.19, 5.731], [6.292, 10.453, 12.117], [5.652, 2.505, 7.364], [5.81, 7.501, 9.531], [7.019, 6.436, 9.816], [3.294, 8.448, 15.982], [0.326, 8.301, 8.356], [8.571, 9.451, 11.538], [5.387, 7.601, 7.964], [7.51, 8.94, 6.897], [0.537, 3.388, 14.333], [3.208, 4.933, 10.34], [2.685, 3.723, 7.698], [7.8, 0.941, 7.488], [1.709, 4.35, 10.59], [9.202, 10.196, 5.342], [5.924, 1.332, 11.356], [0.176, 9.542, 5.673], [0.92, 6.594, 12.02], [9.549, 5.746, 5.594], [3.238, 0.596, 12.409], [0.169, 6.061, 16.257], [5.148, 8.707, 5.702], [6.307, 1.23, 8.135], [0.181, 9.492, 7.287], [1.973, 10.179, 10.06], [7.618, 4.959, 12.195], [9.669, 8.298, 9.46], [4.489, 7.165, 10.365], [7.361, 5.093, 9.003], [5.132, 10.328, 5.958], [9.512, 3.133, 11.782], [1.743, 5.409, 5.758], [5.978, 4.854, 8.2], [0.315, 5.937, 13.388], [0.517, 6.892, 7.565], [2.647, 1.09, 9.51], [3.798, 6.095, 11.338], [0.481, 6.482, 5.991], [0.49, 7.967, 5.206], [2.345, 2.781, 5.273], [3.814, 0.568, 5.413], [6.421, 8.861, 10.13], [1.743, 8.833, 9.122], [8.34, 5.367, 14.6], [2.765, 4.144, 6.128], [6.256, 7.944, 6.633], [7.807, 3.83, 9.878], [0.229, 8.028, 11.846], [8.501, 5.274, 7.87], [6.188, 1.313, 9.735], [6.557, 0.323, 5.296], [7.849, 10.387, 6.226], [6.999, 9.085, 11.634], [0.409, 10.376, 10.595], [1.267, 0.123, 5.101], [1.311, 3.17, 9.552], [5.297, 0.058, 7.584], [2.272, 2.344, 8.444], [1.971, 1.234, 7.314], [5.749, 4.013, 6.81], [7.004, 6.656, 6.015], [9.967, 9.068, 10.881], [10.141, 3.149, 23.459], [5.863, 5.866, 17.644], [3.258, 4.961, 17.82], [9.573, 6.959, 19.952], [8.545, 6.004, 18.231], [3.744, 4.898, 23.886], [2.301, 8.396, 22.364], [4.892, 6.646, 23.452], [2.713, 6.594, 19.248], [10.051, 0.872, 19.77], [0.854, 3.491, 18.266], [10.14, 6.648, 23.468], [6.141, 6.647, 21.867], [6.183, 1.396, 23.833], [10.563, 2.869, 19.987], [4.526, 7.088, 19.68], [8.992, 8.399, 23.894], [9.071, 8.563, 17.93], [8.995, 1.405, 23.894], [1.998, 1.649, 20.054], [8.993, 4.897, 23.889], [4.89, 10.143, 23.458], [1.258, 10.093, 19.73], [0.891, 10.141, 21.882], [9.24, 4.072, 16.575], [6.333, 6.783, 19.395], [4.836, 2.876, 19.305], [0.934, 4.9, 23.832], [7.725, 8.142, 20.221], [3.759, 9.953, 16.398], [8.785, 2.949, 18.933], [3.419, 10.145, 22.07], [6.445, 8.588, 17.984], [10.07, 4.93, 19.971], [0.519, 8.154, 16.771], [8.671, 3.149, 22.07], [0.935, 1.398, 23.832], [7.557, 8.398, 22.36], [7.467, 7.296, 15.909], [3.743, 8.396, 23.885], [10.142, 10.147, 23.469], [6.527, 6.03, 13.375], [8.67, 10.15, 22.083], [3.415, 6.646, 22.069], [8.484, 10.134, 19.595], [0.898, 3.147, 21.877], [2.438, 4.798, 20.213], [7.386, 1.271, 20.294], [0.889, 6.651, 21.88], [3.422, 3.145, 22.076], [6.184, 4.903, 23.832], [6.69, 3.092, 19.681], [3.744, 1.394, 23.888], [4.232, 5.805, 16.242], [4.46, 7.587, 15.286], [7.102, 4.992, 20.212], [0.621, 6.758, 18.565], [7.558, 1.399, 22.366], [10.131, 8.856, 20.147], [8.669, 6.649, 22.079], [6.183, 8.393, 23.828], [7.411, 5.195, 16.51], [7.554, 4.899, 22.36], [3.007, 3.23, 18.794], [4.89, 3.146, 23.465], [2.795, 5.188, 14.931], [6.144, 3.153, 21.882], [5.836, 5.136, 15.151], [0.934, 8.398, 23.842], [6.144, 10.142, 21.875], [2.306, 4.896, 22.36], [2.307, 1.395, 22.361], [9.182, 1.66, 15.712], [3.432, 2.572, 14.613], [8.378, 2.248, 17.269], [2.376, 3.836, 13.921], [1.82, 3.818, 12.132], [2.268, 8.402, 20.224], [3.005, 0.993, 15.597], [9.66, 0.807, 13.223], [10.2, 5.012, 17.942], [6.861, 3.25, 17.344], [8.014, 10.948, 17.794], [2.53, 6.753, 12.123], [1.328, 11.294, 15.4], [10.095, 5.062, 14.808], [0.204, 2.198, 12.805], [6.766, 7.858, 12.654], [1.179, 9.644, 17.86], [2.992, 7.443, 17.29], [9.62, 9.122, 15.608], [1.828, 8.465, 15.314], [3.127, 1.986, 17.146], [1.811, 1.386, 12.552], [7.309, 10.075, 15.335], [4.838, 5.55, 12.443], [9.046, 10.667, 14.8], [7.671, 8.855, 16.711]]}, "run_times": ["melt and quench of 2 cells with the learned potential PET-MAD, 64 runs (170 atoms): 3,708 to 6,446 s each on 4 vCPUs (AMD EPYC).", "r²SCAN relaxation, 128 runs (170 atoms): 111 to 1,023 s each on 16 vCPUs (AMD EPYC, Intel Xeon).", "HSE06 single point, 4 runs (170 atoms): 633 to 946 s each on 16 vCPUs (AMD EPYC, Intel Xeon)."]}